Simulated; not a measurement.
{"formula": "CaPt2B2C", "space_group": "I4/mmm", "property": "plasma frequency and Fermi velocity", "method": {"name": "r²SCAN", "program": "The DFT code and BoltzTraP2 26.3.1", "known_error": "In our tests on 28 metals, its plasma frequencies missed the measured ones by 13% in the median and were mostly too high, most of all in the magnets Fe and FeSn, at 1.7 and 2.6 times the measured."}, "notes": ["BoltzTraP2 interpolated the bands from 556 irreducible k-points. The sums over the Fermi surface are at 300 K, without spin–orbit coupling. The plasma frequency is Drude's, unscreened. All electrons are taken to have one mean free path λ, which isn't calculated. Correlations that make electrons heavier are left out."], "structure": {"cell": {"a": 3.824, "c": 10.606}, "sites": [["Ca", "2a", 0, 0, 0], ["Pt", "4d", 0, 0.5, 0.25], ["B", "4e", 0, 0, 0.362], ["C", "2b", 0, 0, 0.5]], "relaxed_in": "r²SCAN", "starting_structure": "a calculated one from the Alexandria database"}, "values": {"plasma_frequency_eV": 3.54, "rms_fermi_velocity_1e5_m_per_s": 6.97, "resistivity_times_mean_free_path_1e-16_ohm_m2": 28.5, "lowest_plasma_frequency_eV": 3.52, "highest_plasma_frequency_eV": 3.55, "resistivity_times_mean_free_path_along_best_axis_1e-16_ohm_m2": 27.7, "resistivity_times_mean_free_path_along_worst_axis_1e-16_ohm_m2": 30.0}, "ground_state": {"method": "r²SCAN", "program": "dft", "energy_above_hull_meV_per_atom": 24, "magnetic_order": "none"}, "notes_on_the_results": {"notes": ["The plasma frequency is 3.55 eV in the ab plane and 3.52 along c, with a root mean square of 3.54. On their own k-mesh, these sums have 0.13 states per eV and atom at the Fermi level.", "The resistivity times λ is 27.7 × 10⁻¹⁶ Ω m² in the ab plane and 30.0 along c, with a harmonic mean of 28.5."]}, "run_times": {"this_property": ["r²SCAN single point with band energies, 4 runs (6 atoms, 576 k-points): from 7 s (bands at 89 k-points) to 14 s (bands at 320 k-points) on 4 vCPUs (AMD EPYC), summing to 45 s.", "r²SCAN single point with band energies (6 atoms, 576 k-points, bands at 556 k-points): 6 s on 16 vCPUs (AMD EPYC).", "BoltzTraP2, band interpolation and Boltzmann transport, 3 runs (6 atoms, 4 bands): from 7 s (89 irreducible k-points) to 10 s (556 irreducible k-points) on 4 vCPUs, summing to 24 s.", "Together these used 6.2 vCPU-minutes."]}}